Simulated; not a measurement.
{"formula": "GdCu2InO4", "space_group": "P-3m1", "property": "electric field gradients and quadrupole couplings", "method": {"name": "r²SCAN", "program": "dft", "known_error": "In our tests on 74 crystals, none a known magnet or with a U, 83 quadrupole couplings lay typically 10% from the measured ones, but small ones can be far off, and in four salts with nearly degenerate d orbitals Fe's Mössbauer splittings were mostly 1.6 to 3 times too large."}, "notes": ["The gradients are for atoms at rest. Vzz is the tensor's principal value of largest size. A coupling is the size of eQVzz/h, for the isotope's tabulated quadrupole moment Q (Stone, IAEA, INDC(NDS)-0833, 2021). A site's number counts its element's sites in the structure's order.", "Spin–orbit coupling is left out, which can move the gradients at and beside Gd and In. In our tests it moved some heavy elements' by next to nothing, and Bi's in Bi₂Se₃ by over half.", "The gradient at Gd is less sure than the known error says: in our tests on three metals, Gd's was 0.4 to 1.6 times the measured one.", "The gradients are those of the magnetic state, whose order, uneven filling of the orbitals or slight distortion can give a site a gradient or an asymmetry that the structure's symmetry forbids. Where it makes a site's atoms differ, the largest is given. An NQR line leaves out the hyperfine field of that order, which would split it.", "The remaining notes are on the crystal's structure and ground state.", "r²SCAN binds monovalent Cu in oxides too weakly against divalent Cu and the metal, by about 0.1 eV for each Cu atom in our test against measurement. So it makes Cu₂O unstable against CuO and Cu, though the real one is stable.", "The gap of an oxide of Zn, Cd, In or tetravalent Sn in r²SCAN is often half the real one.", "r²SCAN can choose the wrong magnetic order, or give one to a crystal that really has none."], "structure": {"cell": {"a": 3.47, "c": 11.423}, "sites": [["Gd", "1a", 0, 0, 0], ["Cu", "2d", "1/3", "2/3", 0.2548], ["In", "1b", 0, 0, 0.5], ["O", "2d", "1/3", "2/3", 0.0966], ["O", "2d", "1/3", "2/3", 0.4142]], "relaxed_in": "r²SCAN", "starting_structure": "a calculated one from the Open Quantum Materials Database"}, "values": {"sites": {"Gd": {"Vzz_1e21_V_per_m2": 17.7, "asymmetry": 0.0, "isotope": "155Gd", "quadrupole_coupling_size_MHz": 544, "highest_NQR_line_MHz": 272}, "Cu": {"Vzz_1e21_V_per_m2": -8.88, "asymmetry": 0.0, "Vzz_axis": "along c (towards a neighbouring O)", "isotope": "63Cu", "quadrupole_coupling_size_MHz": 47.2, "highest_NQR_line_MHz": 23.6}, "In": {"Vzz_1e21_V_per_m2": 10.8, "asymmetry": 0.0, "isotope": "115In", "quadrupole_coupling_size_MHz": 202, "highest_NQR_line_MHz": 33.6}, "O1": {"Vzz_1e21_V_per_m2": 4.83, "asymmetry": 0.0, "isotope": "17O", "quadrupole_coupling_size_MHz": 2.99, "highest_NQR_line_MHz": 0.897}, "O2": {"Vzz_1e21_V_per_m2": 0.24, "asymmetry": 0.0, "isotope": "17O", "quadrupole_coupling_size_MHz": 0.15, "highest_NQR_line_MHz": 0.045}}}, "ground_state": {"method": "r²SCAN", "program": "dft", "energy_above_hull_meV_per_atom": 58, "magnetic_order": "antiferromagnetic"}, "notes_on_the_results": {"notes": ["By Löwdin's projections, Cu's d orbitals hold 9.64 electrons, and dxy + dx²−y² − (dxz + dyz)/2 − dz² is +0.32, with z along the axis of Vzz. These counts move charge from anions to cations, so they compare only between sites with like neighbours, and to about 0.03 electron. A positive imbalance makes Vzz more positive, but uneven p orbitals, which aren't counted, often outweigh it."]}, "run_times": {"this_property": ["r²SCAN single point with electric field gradients (16 atoms, 288 k-points, spin-polarised): 1.7 min on 16 vCPUs (Intel Xeon).", "r²SCAN single point (16 atoms, 288 k-points, spin-polarised): 2.4 min on 16 vCPUs (Intel Xeon).", "Together these used 65 vCPU-minutes."]}}